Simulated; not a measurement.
{"material": "amorphous Lu₂O₃ on 4H-SiC", "family": "amorphous insulators on GaN and silicon carbide", "design": {"channel": "4H-SiC", "host": "Lu", "guest": null, "share": 0.1, "nitrogen": 0}, "what": "one periodic stack of amorphous Lu₂O₃ and 4H-SiC(0001), with two interfaces", "formula": "Lu38C120H24O69Si120", "method": "Quenched from the melt with the learned potential PET-MAD, and partly relaxed in r²SCAN with the channel's inner planes held. The barriers use this stack's line-up, HSE06 edges for the channel, and dielectric-dependent PBE0 edges for the vibrating glass. The channel is two mirrored halves, whose backs are capped with hydrogen and face each other across a gap.", "check_against_measurements": {"summary": "Barriers for holes were compared with 18 photoemission values from three groups, mostly of simple oxides on GaN. A change of insulator within one group's values was 0.63 eV off, against 1.03 eV for predicting no change, but among the metal oxides alone it was hardly better than predicting no change. Barriers for electrons failed the same check (1.6 eV off, no better than no change), and oxynitrides, the interface's own dipole and the other properties are unchecked.", "properties": {"barrier for holes": {"bar": "missed, with an error in a change of 0.63 eV, where 0.5 was allowed and predicting no change gives 1.03", "least_change_taken_as_resolved": "0.65 eV"}}, "failed": {"barrier for electrons": "an error in a change of 1.63 eV, against a bar of 0.50 and 1.60 for predicting no change"}}, "known_limit": "Against 12 measured cases on GaN and SiC, ten of this method's conduction edges were within about 0.8 eV, as often high as low. MgO's was about 3 eV too low, and that of an oxide of Al and Ti 1.5 eV too high. So a change in the barrier for electrons between insulators was no better than predicting none.", "caveats": ["By our own rule, a cell is partly crystallised if its cations' strongest Bragg peak is over half a perfect crystal's. Glassy ones have 0.15 to 0.4 of it, and some lie between.", "The hybrid's gaps of these glasses can miss those of real films by about 2 eV either way. Silica's is 9.9 eV against a measured 8.9 (Afanas'ev and Stesmans, 2000), and MgO's barriers on GaN are 2.3 eV for holes and 0.1 for electrons, against a measured 1.2 and 2.8 (Supardan and colleagues, 2019)."], "caution": "Some of these results are doubtful; see the notes after them.", "quench_ps": 13.8, "partly_crystallised": false, "strongest_bragg_peak_of_the_cations": 0.357, "barriers_ev": {"electrons": -0.014, "holes": 2.371}, "r2scan_gap_at_one_k_point_ev": 1.892, "largest_force_left_ev_angstrom": 0.071, "structure_from_learned_potential": {"lattice_angstrom": [[9.228, 5.328, 0.0], [-9.228, 5.328, 0.0], [0.0, 0.0, 47.171]], "sites_fractional": [["Si", 0.9945, 0.5005, 0.5806], ["Si", 0.1651, 0.8349, 0.5808], ["Si", 0.9988, 0.9999, 0.58], ["Si", 0.1646, 0.3276, 0.5803], ["Si", 0.3293, 0.6639, 0.5803], ["Si", 0.3334, 0.168, 0.5801], ["Si", 0.4979, 0.5037, 0.5809], ["Si", 0.6679, 0.8396, 0.5814], ["Si", 0.4978, 0.0001, 0.5811], ["Si", 0.6614, 0.3347, 0.5817], ["Si", 0.826, 0.6687, 0.5811], ["Si", 0.8308, 0.1704, 0.5813], ["C", 0.1636, 0.6673, 0.5676], ["C", 0.3321, 0.0001, 0.5676], ["C", 0.1657, 0.1638, 0.5667], ["C", 0.3301, 0.4983, 0.5673], ["C", 0.498, 0.8334, 0.5682], ["C", 0.4982, 0.3364, 0.5675], ["C", 0.6632, 0.6706, 0.5674], ["C", 0.8334, 0.0043, 0.5676], ["C", 0.6637, 0.1683, 0.568], ["C", 0.8282, 0.5012, 0.5681], ["C", 0.9971, 0.832, 0.5677], ["C", 0.9985, 0.3346, 0.5679], ["Si", 0.166, 0.6668, 0.5275], ["Si", 0.3331, 0.9999, 0.5275], ["Si", 0.1665, 0.1661, 0.5271], ["Si", 0.3329, 0.4996, 0.5275], ["Si", 0.4998, 0.8333, 0.5278], ["Si", 0.4999, 0.334, 0.5276], ["Si", 0.666, 0.6674, 0.5276], ["Si", 0.8333, 0.0009, 0.5276], ["Si", 0.6661, 0.167, 0.5278], ["Si", 0.8322, 0.5001, 0.5278], ["Si", 0.9995, 0.8328, 0.5276], ["Si", 0.9997, 0.3335, 0.5277], ["C", 0.1667, 0.5, 0.5144], ["C", 0.3333, 0.8333, 0.5144], ["C", 0.1667, 1.0, 0.5144], ["C", 0.3333, 0.3333, 0.5144], ["C", 0.5, 0.6667, 0.5144], ["C", 0.5, 0.1667, 0.5144], ["C", 0.6667, 0.5, 0.5144], ["C", 0.8333, 0.8333, 0.5144], ["C", 0.6667, 1.0, 0.5144], ["C", 0.8333, 0.3333, 0.5144], ["C", 0.0, 0.6667, 0.5144], ["C", 0.0, 0.1667, 0.5144], ["Si", 0.1667, 0.5, 0.4742], ["Si", 0.3333, 0.8333, 0.4742], ["Si", 0.1667, 1.0, 0.4742], ["Si", 0.3333, 0.3333, 0.4742], ["Si", 0.5, 0.6667, 0.4742], ["Si", 0.5, 0.1667, 0.4742], ["Si", 0.6667, 0.5, 0.4742], ["Si", 0.8333, 0.8333, 0.4742], ["Si", 0.6667, 1.0, 0.4742], ["Si", 0.8333, 0.3333, 0.4742], ["Si", 0.0, 0.6667, 0.4742], ["Si", 0.0, 0.1667, 0.4742], ["C", 0.1667, 0.6667, 0.4608], ["C", 0.3333, 0.0, 0.4608], ["C", 0.1667, 0.1667, 0.4608], ["C", 0.3333, 0.5, 0.4608], ["C", 0.5, 0.8333, 0.4608], ["C", 0.5, 0.3333, 0.4608], ["C", 0.6667, 0.6667, 0.4608], ["C", 0.8333, 0.0, 0.4608], ["C", 0.6667, 0.1667, 0.4608], ["C", 0.8333, 0.5, 0.4608], ["C", 0.0, 0.8333, 0.4608], ["C", 0.0, 0.3333, 0.4608], ["Si", 0.1667, 0.6667, 0.4208], ["Si", 0.3333, 0.0, 0.4208], ["Si", 0.1667, 0.1667, 0.4208], ["Si", 0.3333, 0.5, 0.4208], ["Si", 0.5, 0.8333, 0.4208], ["Si", 0.5, 0.3333, 0.4208], ["Si", 0.6667, 0.6667, 0.4208], ["Si", 0.8333, 0.0, 0.4208], ["Si", 0.6667, 0.1667, 0.4208], ["Si", 0.8333, 0.5, 0.4208], ["Si", 0.0, 0.8333, 0.4208], ["Si", 0.0, 0.3333, 0.4208], ["C", 1.0, 0.5, 0.4076], ["C", 0.1667, 0.8333, 0.4076], ["C", 0.0, 0.0, 0.4076], ["C", 0.1667, 0.3333, 0.4076], ["C", 0.3333, 0.6667, 0.4076], ["C", 0.3333, 0.1667, 0.4076], ["C", 0.5, 0.5, 0.4076], ["C", 0.6667, 0.8333, 0.4076], ["C", 0.5, 1.0, 0.4076], ["C", 0.6667, 0.3333, 0.4076], ["C", 0.8333, 0.6667, 0.4076], ["C", 0.8333, 0.1667, 0.4076], ["Si", 1.0, 0.5, 0.3674], ["Si", 0.1667, 0.8333, 0.3674], ["Si", 0.0, 0.0, 0.3674], ["Si", 0.1667, 0.3333, 0.3674], ["Si", 0.3333, 0.6667, 0.3674], ["Si", 0.3333, 0.1667, 0.3674], ["Si", 0.5, 0.5, 0.3674], ["Si", 0.6667, 0.8333, 0.3674], ["Si", 0.5, 1.0, 0.3674], ["Si", 0.6667, 0.3333, 0.3674], ["Si", 0.8333, 0.6667, 0.3674], ["Si", 0.8333, 0.1667, 0.3674], ["C", 0.1667, 0.6667, 0.3541], ["C", 0.3333, 0.0, 0.3541], ["C", 0.1667, 0.1667, 0.3541], ["C", 0.3333, 0.5, 0.3541], ["C", 0.5, 0.8333, 0.3541], ["C", 0.5, 0.3333, 0.3541], ["C", 0.6667, 0.6667, 0.3541], ["C", 0.8333, 0.0, 0.3541], ["C", 0.6667, 0.1667, 0.3541], ["C", 0.8333, 0.5, 0.3541], ["C", 0.0, 0.8333, 0.3541], ["C", 0.0, 0.3333, 0.3541], ["H", 0.1667, 0.6667, 0.3314], ["H", 0.3333, 0.0, 0.3314], ["H", 0.1667, 0.1667, 0.3314], ["H", 0.3333, 0.5, 0.3314], ["H", 0.5, 0.8333, 0.3314], ["H", 0.5, 0.3333, 0.3314], ["H", 0.6667, 0.6667, 0.3314], ["H", 0.8333, 0.0, 0.3314], ["H", 0.6667, 0.1667, 0.3314], ["H", 0.8333, 0.5, 0.3314], ["H", 0.0, 0.8333, 0.3314], ["H", 0.0, 0.3333, 0.3314], ["Si", 0.0028, 0.5018, 0.9996], ["Si", 0.1688, 0.8326, 0.0004], ["Si", 0.9951, 0.0006, 0.0007], ["Si", 0.1713, 0.336, 0.0005], ["Si", 0.3375, 0.6698, 0.9988], ["Si", 0.332, 0.1669, 0.0026], ["Si", 0.5043, 0.4954, 0.0003], ["Si", 0.6617, 0.8272, 0.0], ["Si", 0.5018, 0.0049, 0.0008], ["Si", 0.6726, 0.3338, 0.9992], ["Si", 0.8386, 0.6671, 0.9971], ["Si", 0.8317, 0.1636, 0.0002], ["C", 0.1698, 0.6668, 0.013], ["C", 0.3322, 0.9996, 0.0142], ["C", 0.1641, 0.167, 0.014], ["C", 0.338, 0.5027, 0.0129], ["C", 0.4994, 0.8345, 0.0134], ["C", 0.5032, 0.3307, 0.0141], ["C", 0.6699, 0.6642, 0.0125], ["C", 0.8289, 0.9967, 0.0137], ["C", 0.6699, 0.1684, 0.0138], ["C", 0.8368, 0.5017, 0.0128], ["C", 0.0018, 0.835, 0.0127], ["C", 0.0012, 0.333, 0.0127], ["Si", 0.1673, 0.6667, 0.0532], ["Si", 0.3329, 0.9996, 0.0538], ["Si", 0.1658, 0.1667, 0.0538], ["Si", 0.3344, 0.501, 0.0531], ["Si", 0.4996, 0.8332, 0.0533], ["Si", 0.5012, 0.3332, 0.0536], ["Si", 0.6678, 0.6662, 0.0528], ["Si", 0.8322, 0.9992, 0.0535], ["Si", 0.6674, 0.1672, 0.0535], ["Si", 0.8338, 0.5005, 0.0528], ["Si", 0.9999, 0.8333, 0.0529], ["Si", 1.0, 0.3333, 0.0531], ["C", 0.1667, 0.5, 0.0666], ["C", 0.3333, 0.8333, 0.0666], ["C", 0.1667, 1.0, 0.0666], ["C", 0.3333, 0.3333, 0.0666], ["C", 0.5, 0.6667, 0.0666], ["C", 0.5, 0.1667, 0.0666], ["C", 0.6667, 0.5, 0.0666], ["C", 0.8333, 0.8333, 0.0666], ["C", 0.6667, 1.0, 0.0666], ["C", 0.8333, 0.3333, 0.0666], ["C", 0.0, 0.6667, 0.0666], ["C", 0.0, 0.1667, 0.0666], ["Si", 0.1667, 0.5, 0.1068], ["Si", 0.3333, 0.8333, 0.1068], ["Si", 0.1667, 1.0, 0.1068], ["Si", 0.3333, 0.3333, 0.1068], ["Si", 0.5, 0.6667, 0.1068], ["Si", 0.5, 0.1667, 0.1068], ["Si", 0.6667, 0.5, 0.1068], ["Si", 0.8333, 0.8333, 0.1068], ["Si", 0.6667, 1.0, 0.1068], ["Si", 0.8333, 0.3333, 0.1068], ["Si", 0.0, 0.6667, 0.1068], ["Si", 0.0, 0.1667, 0.1068], ["C", 0.1667, 0.6667, 0.1201], ["C", 0.3333, 0.0, 0.1201], ["C", 0.1667, 0.1667, 0.1201], ["C", 0.3333, 0.5, 0.1201], ["C", 0.5, 0.8333, 0.1201], ["C", 0.5, 0.3333, 0.1201], ["C", 0.6667, 0.6667, 0.1201], ["C", 0.8333, 0.0, 0.1201], ["C", 0.6667, 0.1667, 0.1201], ["C", 0.8333, 0.5, 0.1201], ["C", 0.0, 0.8333, 0.1201], ["C", 0.0, 0.3333, 0.1201], ["Si", 0.1667, 0.6667, 0.1601], ["Si", 0.3333, 0.0, 0.1601], ["Si", 0.1667, 0.1667, 0.1601], ["Si", 0.3333, 0.5, 0.1601], ["Si", 0.5, 0.8333, 0.1601], ["Si", 0.5, 0.3333, 0.1601], ["Si", 0.6667, 0.6667, 0.1601], ["Si", 0.8333, 0.0, 0.1601], ["Si", 0.6667, 0.1667, 0.1601], ["Si", 0.8333, 0.5, 0.1601], ["Si", 0.0, 0.8333, 0.1601], ["Si", 0.0, 0.3333, 0.1601], ["C", 1.0, 0.5, 0.1734], ["C", 0.1667, 0.8333, 0.1734], ["C", 0.0, 0.0, 0.1734], ["C", 0.1667, 0.3333, 0.1734], ["C", 0.3333, 0.6667, 0.1734], ["C", 0.3333, 0.1667, 0.1734], ["C", 0.5, 0.5, 0.1734], ["C", 0.6667, 0.8333, 0.1734], ["C", 0.5, 1.0, 0.1734], ["C", 0.6667, 0.3333, 0.1734], ["C", 0.8333, 0.6667, 0.1734], ["C", 0.8333, 0.1667, 0.1734], ["Si", 1.0, 0.5, 0.2135], ["Si", 0.1667, 0.8333, 0.2135], ["Si", 0.0, 0.0, 0.2135], ["Si", 0.1667, 0.3333, 0.2135], ["Si", 0.3333, 0.6667, 0.2135], ["Si", 0.3333, 0.1667, 0.2135], ["Si", 0.5, 0.5, 0.2135], ["Si", 0.6667, 0.8333, 0.2135], ["Si", 0.5, 1.0, 0.2135], ["Si", 0.6667, 0.3333, 0.2135], ["Si", 0.8333, 0.6667, 0.2135], ["Si", 0.8333, 0.1667, 0.2135], ["C", 0.1667, 0.6667, 0.2269], ["C", 0.3333, 0.0, 0.2269], ["C", 0.1667, 0.1667, 0.2269], ["C", 0.3333, 0.5, 0.2269], ["C", 0.5, 0.8333, 0.2269], ["C", 0.5, 0.3333, 0.2269], ["C", 0.6667, 0.6667, 0.2269], ["C", 0.8333, 0.0, 0.2269], ["C", 0.6667, 0.1667, 0.2269], ["C", 0.8333, 0.5, 0.2269], ["C", 0.0, 0.8333, 0.2269], ["C", 0.0, 0.3333, 0.2269], ["H", 0.1667, 0.6667, 0.2496], ["H", 0.3333, 0.0, 0.2496], ["H", 0.1667, 0.1667, 0.2496], ["H", 0.3333, 0.5, 0.2496], ["H", 0.5, 0.8333, 0.2496], ["H", 0.5, 0.3333, 0.2496], ["H", 0.6667, 0.6667, 0.2496], ["H", 0.8333, 0.0, 0.2496], ["H", 0.6667, 0.1667, 0.2496], ["H", 0.8333, 0.5, 0.2496], ["H", 0.0, 0.8333, 0.2496], ["H", 0.0, 0.3333, 0.2496], ["O", 0.6486, 0.8164, 0.966], ["O", 0.2188, 0.8662, 0.8415], ["Lu", 0.7379, 0.1822, 0.8982], ["O", 0.1458, 0.6397, 0.6609], ["O", 0.0183, 0.4698, 0.8286], ["O", 0.2424, 0.4347, 0.8501], ["Lu", 0.8569, 0.5555, 0.7585], ["O", 0.775, 0.3516, 0.7768], ["Lu", 0.7968, 0.2538, 0.8152], ["O", 0.1627, 0.3121, 0.6143], ["O", 0.0311, 0.0691, 0.6719], ["O", 0.9704, 0.7213, 0.7876], ["O", 0.5493, 0.7721, 0.7294], ["Lu", 0.1488, 0.4678, 0.6383], ["O", 0.2288, 0.3398, 0.7829], ["O", 0.1801, 0.4104, 0.6787], ["O", 0.4947, 0.9972, 0.6161], ["Lu", 0.3958, 0.1029, 0.7061], ["O", 0.6561, 0.0865, 0.7296], ["O", 0.906, 0.1551, 0.9105], ["O", 0.3448, 0.6743, 0.9634], ["O", 0.0113, 0.22, 0.7314], ["O", 0.6759, 0.3332, 0.9648], ["Lu", 0.2967, 0.325, 0.8791], ["Lu", 0.8522, 0.2484, 0.7139], ["O", 0.3513, 0.4086, 0.724], ["O", 0.0007, 0.7393, 0.7299], ["O", 0.6741, 0.5753, 0.747], ["O", 0.9123, 0.4231, 0.9085], ["O", 0.3195, 0.1915, 0.6734], ["Lu", 0.2124, 0.9202, 0.8844], ["O", 0.6056, 0.2924, 0.6754], ["Lu", 0.7901, 0.9725, 0.9385], ["Lu", 0.1516, 0.9915, 0.9442], ["Lu", 0.0848, 0.6847, 0.8177], ["O", 0.4975, 0.0195, 0.9671], ["O", 0.8271, 0.2361, 0.8594], ["Lu", 0.1704, 0.0325, 0.6444], ["O", 0.0008, 0.9976, 0.6147], ["Lu", 0.4002, 0.8704, 0.935], ["Lu", 0.6889, 0.7691, 0.7605], ["O", 0.8683, 0.4529, 0.7177], ["O", 0.8399, 0.638, 0.6781], ["O", 0.2081, 0.7418, 0.9078], ["Lu", 0.1712, 0.2325, 0.7021], ["O", 0.7621, 0.862, 0.6766], ["Lu", 0.6467, 0.168, 0.6449], ["Lu", 0.3592, 0.5036, 0.9395], ["Lu", 0.4331, 0.414, 0.7616], ["O", 0.814, 0.674, 0.6158], ["Lu", 0.0664, 0.6368, 0.7019], ["O", 0.6481, 0.3302, 0.6165], ["O", 0.3551, 0.0561, 0.9186], ["O", 0.8527, 0.122, 0.7945], ["Lu", 0.2618, 0.5082, 0.8081], ["O", 0.013, 0.5064, 0.9649], ["O", 0.4983, 0.4719, 0.966], ["O", 0.9883, 0.5022, 0.6154], ["O", 0.3383, 0.1696, 0.6148], ["Lu", 0.1296, 0.9102, 0.7587], ["O", 0.2437, 0.6466, 0.7228], ["O", 0.8605, 0.672, 0.9631], ["O", 0.7821, 0.1333, 0.6742], ["O", 0.8343, 0.1572, 0.9653], ["O", 0.4733, 0.7434, 0.6662], ["Lu", 0.612, 0.9264, 0.6952], ["O", 0.1665, 0.8405, 0.6161], ["Lu", 0.6663, 0.4689, 0.7026], ["O", 0.1826, 0.347, 0.9655], ["O", 0.9857, 0.0063, 0.9656], ["Lu", 0.0072, 0.3323, 0.9397], ["Lu", 0.9749, 0.6706, 0.6418], ["O", 0.1831, 0.401, 0.9077], ["Lu", 0.3719, 0.7628, 0.7561], ["O", 0.4665, 0.9936, 0.6756], ["Lu", 0.4774, 0.3417, 0.6446], ["Lu", 0.3724, 0.5766, 0.6982], ["Lu", 0.0412, 0.4099, 0.8713], ["Lu", 0.0258, 0.1381, 0.7721], ["O", 0.9054, 0.9189, 0.7496], ["O", 0.5277, 0.5127, 0.6758], ["O", 0.8227, 0.1735, 0.6161], ["Lu", 0.9957, 0.6438, 0.9322], ["O", 0.2848, 0.1371, 0.8626], ["O", 0.1096, 0.8543, 0.6725], ["O", 0.6825, 0.8566, 0.616], ["O", 0.3192, 0.1689, 0.968], ["O", 0.0296, 0.858, 0.9105], ["Lu", 0.345, 0.8231, 0.6452], ["Lu", 0.9537, 0.8751, 0.7005], ["O", 0.3181, 0.6537, 0.6149], ["O", 0.2341, 0.6801, 0.7912], ["Lu", 0.6372, 0.689, 0.6468], ["O", 0.5403, 0.1414, 0.8092], ["O", 0.4713, 0.6269, 0.7818], ["Lu", 0.5763, 0.1584, 0.764], ["O", 0.4493, 0.4038, 0.9112], ["O", 0.5122, 0.2765, 0.7375], ["O", 0.6082, 0.9664, 0.9141], ["O", 0.5021, 0.5117, 0.6156], ["Lu", 0.8639, 0.0332, 0.6438], ["O", 0.1778, 0.0475, 0.7221], ["Lu", 0.4937, 0.2773, 0.9407], ["O", 0.1811, 0.0628, 0.7912], ["O", 0.1732, 0.8304, 0.965], ["O", 0.3597, 0.9565, 0.7502], ["Lu", 0.3231, 0.0737, 0.8229]]}, "structure_after_r2scan": {"lattice_angstrom": [[9.228, 5.328, 0.0], [-9.228, 5.328, 0.0], [0.0, 0.0, 47.171]], "sites_fractional": [["Si", 0.9964, 0.4995, 0.5806], ["Si", 0.1674, 0.8353, 0.5803], ["Si", 0.9997, 0.9994, 0.58], ["Si", 0.1657, 0.3263, 0.58], ["Si", 0.3308, 0.6633, 0.5802], ["Si", 0.3345, 0.1678, 0.5796], ["Si", 0.4989, 0.5035, 0.5807], ["Si", 0.6693, 0.8399, 0.5816], ["Si", 0.499, 0.0, 0.5814], ["Si", 0.6632, 0.3332, 0.5818], ["Si", 0.8277, 0.6678, 0.5812], ["Si", 0.8328, 0.1698, 0.5816], ["C", 0.1649, 0.6669, 0.5676], ["C", 0.334, 0.0004, 0.5674], ["C", 0.1663, 0.1629, 0.5665], ["C", 0.331, 0.4977, 0.5673], ["C", 0.4991, 0.8333, 0.5684], ["C", 0.5002, 0.3363, 0.5676], ["C", 0.6649, 0.6706, 0.5677], ["C", 0.8345, 0.0041, 0.5678], ["C", 0.6654, 0.1675, 0.5683], ["C", 0.8298, 0.5003, 0.5684], ["C", 0.9982, 0.8317, 0.5678], ["C", 0.9997, 0.3339, 0.5679], ["Si", 0.1662, 0.6666, 0.5276], ["Si", 0.3335, 0.9998, 0.5275], ["Si", 0.1666, 0.1659, 0.5271], ["Si", 0.333, 0.4995, 0.5275], ["Si", 0.5, 0.8333, 0.5279], ["Si", 0.5003, 0.3341, 0.5276], ["Si", 0.6663, 0.6676, 0.5277], ["Si", 0.8335, 0.0009, 0.5277], ["Si", 0.6664, 0.1668, 0.528], ["Si", 0.8323, 0.4999, 0.5279], ["Si", 0.9996, 0.8328, 0.5276], ["Si", 0.9997, 0.3333, 0.5277], ["C", 0.1667, 0.5, 0.5144], ["C", 0.3333, 0.8333, 0.5144], ["C", 0.1667, 1.0, 0.5144], ["C", 0.3333, 0.3333, 0.5144], ["C", 0.5, 0.6667, 0.5144], ["C", 0.5, 0.1667, 0.5144], ["C", 0.6667, 0.5, 0.5144], ["C", 0.8333, 0.8333, 0.5144], ["C", 0.6667, 1.0, 0.5144], ["C", 0.8333, 0.3333, 0.5144], ["C", 0.0, 0.6667, 0.5144], ["C", 0.0, 0.1667, 0.5144], ["Si", 0.1667, 0.5, 0.4742], ["Si", 0.3333, 0.8333, 0.4742], ["Si", 0.1667, 1.0, 0.4742], ["Si", 0.3333, 0.3333, 0.4742], ["Si", 0.5, 0.6667, 0.4742], ["Si", 0.5, 0.1667, 0.4742], ["Si", 0.6667, 0.5, 0.4742], ["Si", 0.8333, 0.8333, 0.4742], ["Si", 0.6667, 1.0, 0.4742], ["Si", 0.8333, 0.3333, 0.4742], ["Si", 0.0, 0.6667, 0.4742], ["Si", 0.0, 0.1667, 0.4742], ["C", 0.1667, 0.6667, 0.4608], ["C", 0.3333, 0.0, 0.4608], ["C", 0.1667, 0.1667, 0.4608], ["C", 0.3333, 0.5, 0.4608], ["C", 0.5, 0.8333, 0.4608], ["C", 0.5, 0.3333, 0.4608], ["C", 0.6667, 0.6667, 0.4608], ["C", 0.8333, 0.0, 0.4608], ["C", 0.6667, 0.1667, 0.4608], ["C", 0.8333, 0.5, 0.4608], ["C", 0.0, 0.8333, 0.4608], ["C", 0.0, 0.3333, 0.4608], ["Si", 0.1667, 0.6667, 0.4208], ["Si", 0.3333, 0.0, 0.4208], ["Si", 0.1667, 0.1667, 0.4208], ["Si", 0.3333, 0.5, 0.4208], ["Si", 0.5, 0.8333, 0.4208], ["Si", 0.5, 0.3333, 0.4208], ["Si", 0.6667, 0.6667, 0.4208], ["Si", 0.8333, 0.0, 0.4208], ["Si", 0.6667, 0.1667, 0.4208], ["Si", 0.8333, 0.5, 0.4208], ["Si", 0.0, 0.8333, 0.4208], ["Si", 0.0, 0.3333, 0.4208], ["C", 1.0, 0.5, 0.4076], ["C", 0.1667, 0.8333, 0.4076], ["C", 0.0, 0.0, 0.4076], ["C", 0.1667, 0.3333, 0.4076], ["C", 0.3333, 0.6667, 0.4076], ["C", 0.3333, 0.1667, 0.4076], ["C", 0.5, 0.5, 0.4076], ["C", 0.6667, 0.8333, 0.4076], ["C", 0.5, 1.0, 0.4076], ["C", 0.6667, 0.3333, 0.4076], ["C", 0.8333, 0.6667, 0.4076], ["C", 0.8333, 0.1667, 0.4076], ["Si", 1.0, 0.5, 0.3674], ["Si", 0.1667, 0.8333, 0.3674], ["Si", 0.0, 0.0, 0.3674], ["Si", 0.1667, 0.3333, 0.3674], ["Si", 0.3333, 0.6667, 0.3674], ["Si", 0.3333, 0.1667, 0.3674], ["Si", 0.5, 0.5, 0.3674], ["Si", 0.6667, 0.8333, 0.3674], ["Si", 0.5, 1.0, 0.3674], ["Si", 0.6667, 0.3333, 0.3674], ["Si", 0.8333, 0.6667, 0.3674], ["Si", 0.8333, 0.1667, 0.3674], ["C", 0.1667, 0.6667, 0.3541], ["C", 0.3333, 0.0, 0.3541], ["C", 0.1667, 0.1667, 0.3541], ["C", 0.3333, 0.5, 0.3541], ["C", 0.5, 0.8333, 0.3541], ["C", 0.5, 0.3333, 0.3541], ["C", 0.6667, 0.6667, 0.3541], ["C", 0.8333, 0.0, 0.3541], ["C", 0.6667, 0.1667, 0.3541], ["C", 0.8333, 0.5, 0.3541], ["C", 0.0, 0.8333, 0.3541], ["C", 0.0, 0.3333, 0.3541], ["H", 0.1667, 0.6667, 0.3314], ["H", 0.3333, 0.0, 0.3314], ["H", 0.1667, 0.1667, 0.3314], ["H", 0.3333, 0.5, 0.3314], ["H", 0.5, 0.8333, 0.3314], ["H", 0.5, 0.3333, 0.3314], ["H", 0.6667, 0.6667, 0.3314], ["H", 0.8333, 0.0, 0.3314], ["H", 0.6667, 0.1667, 0.3314], ["H", 0.8333, 0.5, 0.3314], ["H", 0.0, 0.8333, 0.3314], ["H", 0.0, 0.3333, 0.3314], ["Si", 0.0018, 0.5012, 1.0], ["Si", 0.1683, 0.8313, 0.0006], ["Si", 0.9957, 0.9995, 0.0007], ["Si", 0.1694, 0.3346, 0.0006], ["Si", 0.3367, 0.6687, 0.9994], ["Si", 0.3318, 0.1664, 0.0026], ["Si", 0.5029, 0.4951, 0.0002], ["Si", 0.6613, 0.8272, 0.0], ["Si", 0.5013, 0.0043, 0.0008], ["Si", 0.672, 0.3331, 0.9993], ["Si", 0.8375, 0.6666, 0.9972], ["Si", 0.8301, 0.1611, 0.0003], ["C", 0.169, 0.6658, 0.0131], ["C", 0.3319, 0.999, 0.0141], ["C", 0.1641, 0.1664, 0.0139], ["C", 0.3368, 0.5014, 0.0129], ["C", 0.4991, 0.8342, 0.0134], ["C", 0.5027, 0.3306, 0.0138], ["C", 0.6688, 0.6637, 0.0123], ["C", 0.8294, 0.9957, 0.0137], ["C", 0.6693, 0.1676, 0.0137], ["C", 0.8358, 0.5011, 0.0127], ["C", 0.0014, 0.834, 0.0126], ["C", 0.9996, 0.3317, 0.0125], ["Si", 0.1672, 0.6666, 0.0533], ["Si", 0.3328, 0.9995, 0.0537], ["Si", 0.1657, 0.1665, 0.0537], ["Si", 0.3342, 0.5007, 0.0532], ["Si", 0.4996, 0.8333, 0.0533], ["Si", 0.5011, 0.3331, 0.0536], ["Si", 0.6675, 0.6659, 0.0527], ["Si", 0.8322, 0.999, 0.0535], ["Si", 0.6673, 0.167, 0.0534], ["Si", 0.8335, 0.5003, 0.0528], ["Si", 0.9999, 0.8331, 0.053], ["Si", 0.9995, 0.3329, 0.0531], ["C", 0.1667, 0.5, 0.0666], ["C", 0.3333, 0.8333, 0.0666], ["C", 0.1667, 1.0, 0.0666], ["C", 0.3333, 0.3333, 0.0666], ["C", 0.5, 0.6667, 0.0666], ["C", 0.5, 0.1667, 0.0666], ["C", 0.6667, 0.5, 0.0666], ["C", 0.8333, 0.8333, 0.0666], ["C", 0.6667, 1.0, 0.0666], ["C", 0.8333, 0.3333, 0.0666], ["C", 0.0, 0.6667, 0.0666], ["C", 0.0, 0.1667, 0.0666], ["Si", 0.1667, 0.5, 0.1068], ["Si", 0.3333, 0.8333, 0.1068], ["Si", 0.1667, 1.0, 0.1068], ["Si", 0.3333, 0.3333, 0.1068], ["Si", 0.5, 0.6667, 0.1068], ["Si", 0.5, 0.1667, 0.1068], ["Si", 0.6667, 0.5, 0.1068], ["Si", 0.8333, 0.8333, 0.1068], ["Si", 0.6667, 1.0, 0.1068], ["Si", 0.8333, 0.3333, 0.1068], ["Si", 0.0, 0.6667, 0.1068], ["Si", 0.0, 0.1667, 0.1068], ["C", 0.1667, 0.6667, 0.1201], ["C", 0.3333, 0.0, 0.1201], ["C", 0.1667, 0.1667, 0.1201], ["C", 0.3333, 0.5, 0.1201], ["C", 0.5, 0.8333, 0.1201], ["C", 0.5, 0.3333, 0.1201], ["C", 0.6667, 0.6667, 0.1201], ["C", 0.8333, 0.0, 0.1201], ["C", 0.6667, 0.1667, 0.1201], ["C", 0.8333, 0.5, 0.1201], ["C", 0.0, 0.8333, 0.1201], ["C", 0.0, 0.3333, 0.1201], ["Si", 0.1667, 0.6667, 0.1601], ["Si", 0.3333, 0.0, 0.1601], ["Si", 0.1667, 0.1667, 0.1601], ["Si", 0.3333, 0.5, 0.1601], ["Si", 0.5, 0.8333, 0.1601], ["Si", 0.5, 0.3333, 0.1601], ["Si", 0.6667, 0.6667, 0.1601], ["Si", 0.8333, 0.0, 0.1601], ["Si", 0.6667, 0.1667, 0.1601], ["Si", 0.8333, 0.5, 0.1601], ["Si", 0.0, 0.8333, 0.1601], ["Si", 0.0, 0.3333, 0.1601], ["C", 1.0, 0.5, 0.1734], ["C", 0.1667, 0.8333, 0.1734], ["C", 0.0, 0.0, 0.1734], ["C", 0.1667, 0.3333, 0.1734], ["C", 0.3333, 0.6667, 0.1734], ["C", 0.3333, 0.1667, 0.1734], ["C", 0.5, 0.5, 0.1734], ["C", 0.6667, 0.8333, 0.1734], ["C", 0.5, 1.0, 0.1734], ["C", 0.6667, 0.3333, 0.1734], ["C", 0.8333, 0.6667, 0.1734], ["C", 0.8333, 0.1667, 0.1734], ["Si", 1.0, 0.5, 0.2135], ["Si", 0.1667, 0.8333, 0.2135], ["Si", 0.0, 0.0, 0.2135], ["Si", 0.1667, 0.3333, 0.2135], ["Si", 0.3333, 0.6667, 0.2135], ["Si", 0.3333, 0.1667, 0.2135], ["Si", 0.5, 0.5, 0.2135], ["Si", 0.6667, 0.8333, 0.2135], ["Si", 0.5, 1.0, 0.2135], ["Si", 0.6667, 0.3333, 0.2135], ["Si", 0.8333, 0.6667, 0.2135], ["Si", 0.8333, 0.1667, 0.2135], ["C", 0.1667, 0.6667, 0.2269], ["C", 0.3333, 0.0, 0.2269], ["C", 0.1667, 0.1667, 0.2269], ["C", 0.3333, 0.5, 0.2269], ["C", 0.5, 0.8333, 0.2269], ["C", 0.5, 0.3333, 0.2269], ["C", 0.6667, 0.6667, 0.2269], ["C", 0.8333, 0.0, 0.2269], ["C", 0.6667, 0.1667, 0.2269], ["C", 0.8333, 0.5, 0.2269], ["C", 0.0, 0.8333, 0.2269], ["C", 0.0, 0.3333, 0.2269], ["H", 0.1667, 0.6667, 0.2496], ["H", 0.3333, 0.0, 0.2496], ["H", 0.1667, 0.1667, 0.2496], ["H", 0.3333, 0.5, 0.2496], ["H", 0.5, 0.8333, 0.2496], ["H", 0.5, 0.3333, 0.2496], ["H", 0.6667, 0.6667, 0.2496], ["H", 0.8333, 0.0, 0.2496], ["H", 0.6667, 0.1667, 0.2496], ["H", 0.8333, 0.5, 0.2496], ["H", 0.0, 0.8333, 0.2496], ["H", 0.0, 0.3333, 0.2496], ["O", 0.6491, 0.8186, 0.9658], ["O", 0.2387, 0.8607, 0.841], ["Lu", 0.7154, 0.1616, 0.8998], ["O", 0.1534, 0.637, 0.6603], ["O", 0.9759, 0.4635, 0.8339], ["O", 0.2278, 0.4181, 0.8509], ["Lu", 0.8737, 0.5353, 0.7574], ["O", 0.7921, 0.3143, 0.7688], ["Lu", 0.8, 0.2551, 0.8159], ["O", 0.1638, 0.3075, 0.6142], ["O", 0.0377, 0.0646, 0.6725], ["O", 0.9939, 0.6978, 0.7868], ["O", 0.5558, 0.7482, 0.7291], ["Lu", 0.1556, 0.4647, 0.6379], ["O", 0.2629, 0.3222, 0.7846], ["O", 0.1917, 0.4077, 0.6785], ["O", 0.4978, 0.9982, 0.6165], ["Lu", 0.4026, 0.1077, 0.7016], ["O", 0.6484, 0.0456, 0.7337], ["O", 0.8981, 0.1535, 0.9096], ["O", 0.3432, 0.672, 0.9638], ["O", 0.0219, 0.2156, 0.7344], ["O", 0.6755, 0.333, 0.9647], ["Lu", 0.2762, 0.306, 0.8812], ["Lu", 0.8461, 0.2324, 0.7227], ["O", 0.3625, 0.3996, 0.7238], ["O", 0.0095, 0.7281, 0.7296], ["O", 0.6908, 0.5563, 0.746], ["O", 0.9052, 0.4211, 0.9089], ["O", 0.3229, 0.1956, 0.672], ["Lu", 0.2171, 0.9135, 0.8847], ["O", 0.605, 0.286, 0.6752], ["Lu", 0.7962, 0.9657, 0.9384], ["Lu", 0.1558, 0.9907, 0.9443], ["Lu", 0.1093, 0.6697, 0.818], ["O", 0.4977, 0.0192, 0.967], ["O", 0.7974, 0.2127, 0.8601], ["Lu", 0.1744, 0.032, 0.643], ["O", 0.0012, 0.9969, 0.6149], ["Lu", 0.4009, 0.8647, 0.9362], ["Lu", 0.7029, 0.7514, 0.759], ["O", 0.8818, 0.4439, 0.7153], ["O", 0.8585, 0.6402, 0.6778], ["O", 0.2096, 0.7386, 0.909], ["Lu", 0.172, 0.2279, 0.7029], ["O", 0.7719, 0.8567, 0.6769], ["Lu", 0.6553, 0.1645, 0.6456], ["Lu", 0.3507, 0.5005, 0.9398], ["Lu", 0.4546, 0.3961, 0.7597], ["O", 0.8188, 0.6717, 0.6161], ["Lu", 0.0806, 0.6281, 0.7015], ["O", 0.6514, 0.326, 0.6169], ["O", 0.3635, 0.0581, 0.9175], ["O", 0.8846, 0.1342, 0.8002], ["Lu", 0.312, 0.4938, 0.8102], ["O", 0.0115, 0.5065, 0.9651], ["O", 0.4945, 0.4713, 0.9656], ["O", 0.993, 0.4998, 0.6156], ["O", 0.3406, 0.1702, 0.6143], ["Lu", 0.1349, 0.8969, 0.7596], ["O", 0.2581, 0.6435, 0.7229], ["O", 0.8584, 0.6722, 0.963], ["O", 0.7886, 0.1323, 0.6778], ["O", 0.831, 0.15, 0.9652], ["O", 0.48, 0.7395, 0.6661], ["Lu", 0.6203, 0.9167, 0.6956], ["O", 0.1712, 0.8418, 0.6159], ["Lu", 0.6866, 0.4707, 0.7006], ["O", 0.1767, 0.3445, 0.9655], ["O", 0.9885, 0.0043, 0.9654], ["Lu", 0.9966, 0.3282, 0.9408], ["Lu", 0.9876, 0.6721, 0.6406], ["O", 0.1705, 0.3904, 0.9086], ["Lu", 0.3808, 0.7389, 0.758], ["O", 0.4781, 0.9904, 0.676], ["Lu", 0.484, 0.3415, 0.643], ["Lu", 0.3873, 0.5702, 0.6976], ["Lu", 0.0143, 0.3841, 0.8731], ["Lu", 0.0392, 0.1303, 0.7753], ["O", 0.9189, 0.9124, 0.7514], ["O", 0.5437, 0.5138, 0.6753], ["O", 0.8281, 0.1732, 0.6169], ["Lu", 0.9945, 0.6428, 0.9329], ["O", 0.2785, 0.1281, 0.8618], ["O", 0.1327, 0.8604, 0.6722], ["O", 0.6859, 0.8583, 0.6165], ["O", 0.3204, 0.1682, 0.9677], ["O", 0.0337, 0.8605, 0.9099], ["Lu", 0.3522, 0.8217, 0.6452], ["Lu", 0.9701, 0.8696, 0.6998], ["O", 0.3215, 0.6524, 0.6149], ["O", 0.2417, 0.6251, 0.7925], ["Lu", 0.6486, 0.6888, 0.6456], ["O", 0.5522, 0.1657, 0.809], ["O", 0.507, 0.6155, 0.7839], ["Lu", 0.5647, 0.1293, 0.7647], ["O", 0.4412, 0.4013, 0.9103], ["O", 0.5147, 0.2521, 0.7372], ["O", 0.6037, 0.9462, 0.914], ["O", 0.5037, 0.5118, 0.6156], ["Lu", 0.8697, 0.0346, 0.6449], ["O", 0.1908, 0.041, 0.7223], ["Lu", 0.4948, 0.2847, 0.9411], ["O", 0.1669, 0.0364, 0.7935], ["O", 0.1727, 0.8279, 0.9649], ["O", 0.3557, 0.9231, 0.7622], ["Lu", 0.3256, 0.0685, 0.8229]]}, "definitions": "The barrier for holes is the channel's valence edge less the insulator's, and that for electrons is the insulator's conduction edge less the channel's. By our own rule, the glass's valence edge passes over one filled level for every 20 anions, which in oxides usually puts it 0.2 to 0.7 eV under the highest, and with nitrogen can put it further. Its conduction edge passes over up to as many empty levels that are spread over fewer than ten atoms.", "notes_on_the_results": {"caveats": ["Half or more of this design's stacks partly crystallised, so its mean barriers aren't those of a wholly amorphous insulator."]}, "run_times": ["r²SCAN and HSE06 on the channel's crystal (8 atoms): 8 s on 16 vCPUs (Intel Xeon).", "melt, quench and vibrations of the glass with PET-MAD, 6 runs (100 atoms): 776 to 1,995 s each on 4 vCPUs (AMD EPYC, Intel Xeon).", "r²SCAN relaxation of the glass in the DFT code, 6 runs (100 atoms): 135 to 831 s each on 16 vCPUs (AMD EPYC).", "levels of the glass in the DFT code, once with HSE06 and twice with dielectric-dependent PBE0, 6 runs (100 atoms): 531 to 915 s each on 16 vCPUs (AMD EPYC, Intel Xeon).", "melt and quench of the insulator on the channel with PET-MAD, 10 runs (275 atoms): 764 to 1,769 s each on 16 vCPUs (AMD EPYC, Intel Xeon).", "r²SCAN relaxation of the stack in the DFT code, 10 runs (371 atoms): 278 to 1,493 s each on 16 vCPUs (AMD EPYC, Intel Xeon)."]}